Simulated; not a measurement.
{"material": "Zr2Ni2Sn", "space_group": "P4/mbm (127)", "method": "Plane-wave PAW DFT in our DFT code, on a perfect, fully ordered crystal, which may really be disordered, or stable only at another pressure or temperature. The main method, r²SCAN, relaxed it at 0 K within its space group, and searched its primitive cell for a lower electronic or magnetic state. Its Fermi surface is in r²SCAN, PBEsol, LAK (the meta-GGA of Lebeda, Aschebrock and Kümmel), HSE06 and r²SCAN with spin–orbit coupling, all from that structure and any moments, with no further search. Spin–orbit coupling is left out unless it's named. The interpolated bands were cut into sheets at a row of energies, for a thermal mean at 295 K, and Chambers's formula was summed over the electrons' semiclassical orbits on them, without magnetic breakdown. Except in any section on phonons, the scattering isn't calculated. Every state is assumed to have either the same mean free path λ or the same relaxation time, whose size then cancels from the weak-field Hall coefficient.", "definitions": "The Hall tensor R is that of E = (R B) × J, and is negative for electrons. Its mean is a third of its trace. The Hall density is 1/|eR|, from that mean, and counts the carriers only for a single round pocket. ρλ is the resistivity times an equal path, and its mean is that of the mean conductivity. The Hall mobility is the size of the mean R over the mean resistivity, so in an anisotropic metal it mixes directions. It's left out where the anisotropy is extreme, or puts it above the mobility for every choice of axes. The ballistic conductance is per area of the named plane. x lies along a, y in the plane of a and b, and z at right angles to both.", "tests": "Our tests, as shares of a Hall tensor's largest component (or of 0.5e-10 m³/C, if that is more), for assumed scattering: in the main method, finer meshes and sheets moved about 4,000 metals' tensors at 0 K by a median 0.3%, about one in 100 by over 10%, and the worst by 56%. Our own sum over the triangles stands in for the orbits where the usual sheets failed, where ρλ differs over tenfold between directions, or where the tensors at 0 and 295 K lie very far apart. In PBEsol, VASP with BoltzTraP2 repeated 131 cells of up to 8 atoms within a median 2.5% for equal paths and 5% for equal times, though a tenth were over about 20% off, and the worst 73%. The finer settings moved the mean transverse magnetoresistance at 100 T nm by a median 0.3% of itself and up to 20%, where it's over 0.001%. HSE06's k-mesh is twice as coarse as the others', and neither it nor the phonons' meshes were tested.", "lab_check": "Our Hall coefficients missed their lab check, which was fixed beforehand for equal paths. In 15 nonmagnetic compounds at room temperature, two of them silicides and none an aluminide, the main method's differed from the measured ones by a median 59%, with one sign wrong, and 5 of 14 elements' signs were wrong too. For equal times the compounds' differed by 57%, with no sign wrong. With the phonons' own scattering they differed by 39%, with no sign wrong, in the 14 that gave a value. Most of the measurements are of films or were read off figures, and three doubtful ones were left out. Other studies of three of our worst misses, which we looked for only afterwards, differ from those used by up to tenfold and lie nearer to ours, so these figures may overstate our errors up to twofold.", "series": ["Crystals in P4/mbm with 4 Ni, 2 Sn and 4 X in the primitive cell: Hall coefficients"], "doubts": ["Some of these results are doubtful; see the notes after them."], "with_the_phonons'_scattering": "Its phonons weren't calculated, so its stability is unchecked too.", "Hall_coefficient_at_295_K_for_assumed_scattering_1e-10_m3_C": {"r²SCAN": {"equal_mean_free_paths": {"field along a": 0.71, "field along c": 4.57, "mean": 2.0}, "equal_relaxation_times": {"field along a": 1.01, "field along c": -4.31, "mean": -0.762}}, "PBEsol": {"equal_mean_free_paths": {"field along a": 0.657, "field along c": 3.44, "mean": 1.58}, "equal_relaxation_times": {"field along a": 1.05, "field along c": -3.85, "mean": -0.586}}, "LAK": {"equal_mean_free_paths": {"field along a": 0.879, "field along c": 5.39, "mean": 2.38}, "equal_relaxation_times": {"field along a": 1.25, "field along c": -3.59, "mean": -0.366}}, "HSE06": {"equal_mean_free_paths": {"field along a": 1.28, "field along c": 9.06, "mean": 3.87}, "equal_relaxation_times": {"field along a": 2.41, "field along c": 1.65, "mean": 2.15}}, "r²SCAN with spin–orbit coupling": {"equal_mean_free_paths": {"field along a": 0.722, "field along c": 4.54, "mean": 2.0}, "equal_relaxation_times": {"field along a": 0.998, "field along c": -4.55, "mean": -0.852}}}, "its_mean_for_equal_paths": {"sign": "All 5 methods with a value have it positive, though they share that assumption.", "range_across_methods_1e-10_m3_C": 2.29, "as_percent_of_their_mean_size": 97.0, "equal_times_give_the_opposite_sign_in": ["r²SCAN", "PBEsol", "LAK", "r²SCAN with spin–orbit coupling"]}, "from_that_mean": {"HSE06": {"sign": "as of holes", "Hall_density_1e22_per_cm3": 1.61, "Hall_density_per_atom": 0.275}}, "by_band_in_r²SCAN_for_equal_paths": {"about": "The bands near the Fermi level, upwards in energy, but for those with next to no part. Two that a screw axis sticks together on a face of the zone count as one.", "bands": [{"percent_of_the_conductivity": 3.3, "part_of_the_mean_Hall_coefficient_1e-10_m3_C": 1.31}, {"percent_of_the_conductivity": 54.6, "part_of_the_mean_Hall_coefficient_1e-10_m3_C": 2.71}, {"percent_of_the_conductivity": 36.6, "part_of_the_mean_Hall_coefficient_1e-10_m3_C": 0.109}, {"percent_of_the_conductivity": 5.4, "part_of_the_mean_Hall_coefficient_1e-10_m3_C": -2.14}]}, "magnetoresistance": {"about": "The rise of the resistivity in a field, in % and to no finer than 0.001, for equal paths. It depends only on the field times the path. A mean is over fields and currents along x, y and z. These values have no lab check.", "transverse_mean": {"r²SCAN": {"100 T nm": 1.0, "1000 T nm": 41.0}, "PBEsol": {"100 T nm": 1.1, "1000 T nm": 41.0}, "LAK": {"100 T nm": 1.0, "1000 T nm": 41.0}, "HSE06": {"100 T nm": 1.1, "1000 T nm": 40.0}, "r²SCAN with spin–orbit coupling": {"100 T nm": 1.4, "1000 T nm": 48.0}}, "longitudinal_mean": {"r²SCAN": {"100 T nm": 0.69, "1000 T nm": 21.0}, "PBEsol": {"100 T nm": 0.68, "1000 T nm": 21.0}, "LAK": {"100 T nm": 0.71, "1000 T nm": 21.0}, "HSE06": {"100 T nm": 0.7, "1000 T nm": 20.0}, "r²SCAN with spin–orbit coupling": {"100 T nm": 0.64, "1000 T nm": 18.0}}, "in_r²SCAN_at_100_T_nm": {"field along x": {"current along x": 1.0, "current along y": 1.9, "current along z": 0.53}, "field along y": {"current along x": 1.9, "current along y": 1.0, "current along z": 0.53}, "field along z": {"current along x": 0.63, "current along y": 0.63, "current along z": 0.068}}}, "Fermi_surface": {"r²SCAN": {"rho_lambda_1e-16_ohm_m2": {"along a": 36.1, "along c": 8.04, "mean": 16.7}, "mean_speed_1e5_m_s": 4.61, "ballistic_conductance_1e15_S_m2": {"(001)": 0.716, "(100)": 0.281, "(110)": 0.268, "(101)": 0.656, "(111)": 0.61}}, "PBEsol": {"rho_lambda_1e-16_ohm_m2": {"along a": 30.8, "along c": 8.28, "mean": 16.2}, "mean_speed_1e5_m_s": 4.18, "ballistic_conductance_1e15_S_m2": {"(001)": 0.714, "(100)": 0.314, "(110)": 0.3, "(101)": 0.655, "(111)": 0.61}}, "LAK": {"rho_lambda_1e-16_ohm_m2": {"along a": 39.9, "along c": 7.95, "mean": 17.1}, "mean_speed_1e5_m_s": 4.77, "ballistic_conductance_1e15_S_m2": {"(001)": 0.714, "(100)": 0.26, "(110)": 0.247, "(101)": 0.654, "(111)": 0.607}}, "HSE06": {"rho_lambda_1e-16_ohm_m2": {"along a": 47.1, "along c": 8.06, "mean": 18.0}, "mean_speed_1e5_m_s": 5.59, "ballistic_conductance_1e15_S_m2": {"(001)": 0.694, "(100)": 0.23, "(110)": 0.224, "(101)": 0.633, "(111)": 0.587}}, "r²SCAN with spin–orbit coupling": {"rho_lambda_1e-16_ohm_m2": {"along a": 36.6, "along c": 8.03, "mean": 16.7}, "mean_speed_1e5_m_s": 4.58, "ballistic_conductance_1e15_S_m2": {"(001)": 0.715, "(100)": 0.277, "(110)": 0.266, "(101)": 0.655, "(111)": 0.609}}}, "at_0_K": {"Hall_coefficient_1e-10_m3_C": {"r²SCAN": {"equal_mean_free_paths": {"field along a": 0.667, "field along c": 4.8, "mean": 2.04}, "equal_relaxation_times": {"field along a": 0.997, "field along c": -4.43, "mean": -0.812}}}, "largest_change_of_a_component_with_finer_meshes_and_sheets_in_r²SCAN": {"equal_mean_free_paths": {"1e-10_m3_C": 0.021, "percent_of_the_largest_component": 0.4}, "equal_relaxation_times": {"1e-10_m3_C": 0.018, "percent_of_the_largest_component": 0.4}}}, "copper_calculated_likewise": {"Hall_coefficient_at_295_K_1e-10_m3_C": {"with_the_phonons'_scattering": {"r²SCAN": -0.399, "PBEsol": -0.389, "RPBE": -0.477}, "equal_mean_free_paths": {"r²SCAN": -0.357, "PBEsol": -0.358, "LAK": -0.35, "HSE06": -0.375}, "equal_relaxation_times": {"r²SCAN": -0.452, "PBEsol": -0.453, "LAK": -0.444, "HSE06": -0.472}}, "transverse_magnetoresistance_at_100_T_nm_percent": {"r²SCAN": 0.027, "PBEsol": 0.027, "LAK": 0.027, "HSE06": 0.028}}, "structure_in_r²SCAN": {"conventional_cell": {"lengths_A": [7.078, 7.078, 3.4091], "angles_deg": [90.0, 90.0, 90.0]}, "primitive_vectors_A": [[7.078, 0.0, 0.0], [0.0, 7.078, 0.0], [0.0, 0.0, 3.4091]], "fractional_sites": [["Zr", 0.1691, 0.6691, 0.0], ["Zr", 0.8309, 0.3309, 0.0], ["Zr", 0.3309, 0.1691, 0.0], ["Zr", 0.6691, 0.8309, 0.0], ["Ni", 0.3752, 0.8752, 0.5], ["Ni", 0.6248, 0.1248, 0.5], ["Ni", 0.1248, 0.3752, 0.5], ["Ni", 0.8752, 0.6248, 0.5], ["Sn", 0.0, 0.0, 0.5], ["Sn", 0.5, 0.5, 0.5]]}, "notes_on_the_results": {"doubts": ["In HSE06 the program warned of a possible lower state, with a gap or unpaired spins, though true metals can get that warning too. None was searched for.", "The mean Hall coefficient's sign depends on the scattering: r²SCAN's for equal paths is the opposite of that for equal times, and so may be wrong.", "In r²SCAN its ρλ differs 4.5-fold between directions, so a polycrystal's Hall coefficient can lie far from this mean."]}, "run_times": ["r²SCAN relaxation of the crystal, with a search for lower electronic states, in our DFT code (10 atoms): 129 s on 32 vCPUs (AMD EPYC).", "r²SCAN Fermi sheets at 295 K, with their orbits in a magnetic field, in our DFT code (10 atoms): 171 s on 16 vCPUs (Intel Xeon).", "r²SCAN Fermi sheets at 0 K, with their orbits in a magnetic field, in our DFT code, 2 runs (10 atoms): 11 to 80 s each on 16 vCPUs (AMD EPYC 9R45, Intel Xeon).", "PBEsol Fermi sheets at 295 K, with their orbits in a magnetic field, in our DFT code (10 atoms): 55 s on 16 vCPUs (AMD EPYC).", "LAK Fermi sheets at 295 K, with their orbits in a magnetic field, in our DFT code (10 atoms): 63 s on 16 vCPUs (AMD EPYC).", "HSE06 Fermi sheets at 295 K, with their orbits in a magnetic field, in our DFT code (10 atoms): 280 s on 16 vCPUs (Intel Xeon).", "r²SCAN with spin–orbit coupling Fermi sheets at 295 K, with their orbits in a magnetic field, in our DFT code (10 atoms): 231 s on 16 vCPUs (Intel Xeon)."]}